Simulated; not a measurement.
{"formula": "AgGaTe2", "space_group": "I-42d", "property": "the electronic and static permittivities, Born charges and optical vibrations at Γ", "method": {"name": "the dielectric response, starting from the crystal as relaxed in HSE06+D3", "program": "our DFT code", "as_run": ["Our DFT code calculated the response to a field and the vibrations at Γ by perturbation theory in HSE06+D3, for the relaxed crystal. The force constants come from a coarser k-mesh than usual, and are corrected by the change that r²SCAN shows between the two."], "in_general": "Perturbation theory gives the electronic permittivity and, except in most magnets, the Born charges. Where it can't take the ground state's functional, another stands in. Harmonic vibrations give the ions' part. Against measurements, r²SCAN's electronic permittivity was typically 5% off (HSE06's 2%), at worst 31% high or 66% low, and the top frequency 3%. Across 120 crystals, r²SCAN's static permittivity was typically 4% off below 20, and 21% above. Our DFT code gives the electrons' response and force constants. A repeat uses VASP. Our own scripts take slopes where runs give only forces or Berry phases, impose symmetry and sum rules, find the modes, and apply Gonze and Lee's formulas."}, "notes": ["Our DFT code calculated the response to a field and the vibrations at Γ by perturbation theory in HSE06+D3, for the relaxed crystal. The force constants come from a coarser k-mesh than usual, and are corrected by the change that r²SCAN shows between the two."], "caution": "Some of these results are doubtful; see the notes after them.", "structure": {"cell": {"a": 6.27, "c": 11.907}, "sites": [["Ag", "4a", 0, 0, 0], ["Ga", "4b", 0, 0, 0.5], ["Te", "8d", 0.2691, 0.25, 0.125]], "relaxed_in": "HSE06+D3", "starting_structure": "a measured one from the Crystallography Open Database"}, "values": {"electronic_permittivity": null, "static_permittivity": null, "refractive_index": null, "birefringence": null, "lowest_optical_vibration_at_Γ_in_cm⁻¹": null, "highest_vibration_at_Γ_without_the_longitudinal_shift_in_cm⁻¹": null, "highest_vibration_at_Γ_with_the_longitudinal_shift_in_cm⁻¹": null}, "notes_on_the_results": {"notes": ["This tool's values are printed only as calculated, and are too unsure to count as results. The response to a field didn't converge with the k-points of our usual mesh, nor with those of a finer one.", "Electronic permittivity ε∞, with the ions held: 8.53 in the plane of a and b and 8.52 along c, with a mean of 8.53. Well below the gap and above the vibrations, the mean gives a refractive index of 2.920, and the birefringence is 0.003, with the lower index for a field along c.", "Born charges in e, as means over directions: Ag +1.01, Ga +2.57, Te −1.79 (principal values −2.45, −1.58 and −1.33).", "Static permittivity, with the ions free and the cell held: 10.2 in the plane of a and b and 10.6 along c, with a mean of 10.3. Of the 1.80 that the ions add to the mean, 0.50 comes from the vibration at 218 cm⁻¹ (kinetic energy 75% Ga and 25% Te), 0.41 from that at 213 cm⁻¹ (56% Ga and 44% Te) and 0.31 from that at 214 cm⁻¹ (60% Ga and 40% Te). The lowest vibration that adds 0.1 or more is at 124 cm⁻¹ (63% Ag, 25% Te and 12% Ga), and adds 0.15. The polar vibrations' mean frequency, weighted by what each adds and taken over inverse squares, is 180 cm⁻¹. That leaves out those under 124 cm⁻¹, which together add only 0.07.", "Optical vibrations at Γ, without the longitudinal shift, in cm⁻¹: 28* (×2), 54*, 59, 67* (×2), 124* (×2), 131, 138, 139, 143*, 149* (×2), 154, 213*, 214* (×2), 217, 218* (×2). Those marked * are infrared-active. The lowest one's kinetic energy is 51% Ag and 44% Te, and the highest one's 75% Ga and 25% Te. With the field that a long polar wave brings, the highest frequency in any direction is 232 cm⁻¹."], "on_the_method": {"caveats": ["This tool's values are printed only as calculated, and are too unsure to count as results."]}}, "run_times": {"this_calculation": ["Our DFT code, HSE06+D3 DFPT Γ-point phonons with their ground state (8 atoms, 3×3×3 k-mesh): 5.0 min on 16 vCPUs (AMD EPYC).", "Our DFT code, r²SCAN DFPT Γ-point phonons with their ground state (8 atoms, 3×3×3 k-mesh): 1.9 min on 4 vCPUs (AMD EPYC).", "Our DFT code, r²SCAN DFPT Γ-point phonons with their ground state (8 atoms, 5×5×5 k-mesh): 2.4 min on 16 vCPUs (AMD EPYC).", "Our DFT code, HSE06 single point (8 atoms, 32 k-points): 21 s on 16 vCPUs (AMD EPYC).", "Our DFT code, HSE06 DFPT permittivity and Born charges with their ground state (8 atoms, 32 k-points): 7.8 min on 16 vCPUs (AMD EPYC).", "Our DFT code, HSE06 DFPT permittivity and Born charges with their ground state (8 atoms, 147 k-points): 84 min on 32 vCPUs (Intel Xeon).", "Our DFT code, r²SCAN DFPT permittivity and Born charges with their ground state (8 atoms, 32 k-points): 96 s on 4 vCPUs (AMD EPYC).", "Our DFT code, r²SCAN DFPT permittivity and Born charges with their ground state, 2 runs (8 atoms): 3.9 min (147 k-points) and 4.7 min (5×5×5 k-mesh, 10×10×10 k-mesh for the field's response in a reduced basis) on 16 vCPUs (Intel Xeon).", "Together these used 52 vCPU-hours."]}}